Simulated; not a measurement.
{"formula": "PdAu2F8", "space_group": "P2_1/c", "property": "pair of antisites", "of": {"defect": "Au and Pd on each other's sites", "charge": 0}, "method": {"name": "r²SCAN supercell, relaxed in a fixed cell", "program": "dft", "known_error": "It wasn't checked against measurement; in our tests larger cells changed it by up to 0.52 eV, and may change it by more where the two atoms aren't neighbours or leave their sites."}, "notes": ["Two nearby atoms of unlike elements, from among Au and Pd, were exchanged in an antiferromagnetic supercell of 88 atoms that repeats every 11.1 Å, and all atoms were relaxed in the fixed cell.", "Only the neutral defect was calculated, though in a crystal with a gap a charged one may cost less.", "The values leave out spin–orbit coupling.", "The remaining notes are on the crystal's structure and ground state.", "r²SCAN can choose the wrong magnetic order, or give one to a crystal that really has none."], "caution": "The crystal's structure or ground state is in some doubt; see the notes after the results.", "values": {"energy_to_exchange_two_nearby_atoms_eV": 1.28}, "structure": {"cell": {"a": 5.193, "b": 10.935, "c": 7.656, "beta": 133.37}, "sites": [["Pd", "2a", 0, 0, 0], ["Au", "4e", 0.2522, 0.186, 0.5172], ["F", "4e", 0.0662, 0.6027, 0.2943], ["F", "4e", 0.0681, 0.1553, 0.857], ["F", "4e", 0.4424, 0.0284, 0.6785], ["F", "4e", 0.455, 0.7293, 0.182]], "relaxed_in": "r²SCAN", "starting_structure": "a measured one from the Crystallography Open Database"}, "ground_state": {"method": "r²SCAN", "program": "dft", "energy_above_hull_meV_per_atom": 0, "magnetic_order": "antiferromagnetic"}, "notes_on_the_results": {"notes": ["The cheapest pair is Au–Pd (3.63 Å), whose exchange takes 1.28 eV.", "The mean distance to the atoms that were nearest to each site goes from 1.94 to 1.95 Å with Pd on Au's site (4 F) and from 2.17 to 2.28 Å with Au on Pd's site (6 F, which end at 2.12 to 2.60 Å). The distances that shorten by 0.4 Å or more, to under 3.6 Å, are 1 F–Pd from 2.89 to 2.44 Å, 1 F–Pd from 3.11 to 2.47 Å, 1 F–F from 3.11 to 2.56 Å, 1 F–F from 3.81 to 3.27 Å, 1 F–F from 3.97 to 3.41 Å, 1 F–F from 4.31 to 3.48 Å and 1 more, which may include new bonds. One F atom moves by 0.8 Å.", "The exchanged atoms' moments: Pd −0.6 μB, against −1.4 on its own site; Au +0.6 μB, against +0.0 on its own site. Each is counted in a sphere whose size follows the atom's shortest bond, so part of a change can come from that. It has a net moment of 2.00 μB. The crystal's gap in r²SCAN is 1.72 eV, and the swap leaves 1.0 empty states in it, about 1.0 eV above the valence band, and 1.0 empty states in it, about 1.3 eV above the valence band. Its filled levels lie up to about 0.2 eV above the valence band.", "A learned potential (PET-OMat) gave DFT its first guesses, and found no other low minimum by pushing the atoms around this pair, leaving aside any in which it goes back. Also relaxed: Au–Pd (3.80 Å), 0.01 eV higher; Au–Pd (3.64 Å), 0.05 eV higher.", "The remaining notes are on the crystal's structure and ground state.", "Without a U, the gap in r²SCAN of a compound with moments on an open d shell can be several times too narrow."]}, "run_times": {"this_property": ["The learned potential PET-OMat, relaxations of a supercell with an antisite pair (88 atoms, 3 defect positions): 1.9 min on 16 vCPUs (AMD EPYC).", "r²SCAN relaxation in a fixed cell, 5 runs (88 atoms, 5 k-points, spin-polarised): from 82 s (6 steps) to 2.1 min (8 steps) on 16 vCPUs (AMD EPYC), summing to 8.7 min.", "r²SCAN single point, 7 runs (spin-polarised): from 23 s (22 atoms, 80 k-points) to 3.4 min (88 atoms, 20 k-points) on 16 vCPUs, summing to 11 min.", "r²SCAN single point (22 atoms, 20 k-points, spin-polarised): 22 s on 4 vCPUs (AMD EPYC).", "Together these used 5.9 vCPU-hours.", "Its runs, timed or not, include those on the perfect crystal."]}}